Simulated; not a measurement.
{"formula": "Fe6RhPd", "space_group": "Cmmm", "property": "magnetocrystalline anisotropy and orbital moments", "method": {"name": "r²SCAN with spin–orbit coupling, in the projected form, by second variation, summed by tetrahedra, without the spins' canting", "program": "dft", "known_error": "On 20 ferromagnetic metals in our tests, given their measured structures and orders, it had the measured easy direction for 16 and the anisotropy constant within a factor of two for 10, but another order can reverse its sign. r²SCAN has no unique form for spins that can tilt. On 60 random magnets with small cells, in the DFT code but with smearing, older PAW data and coarser k-meshes, the spin–orbit part in its multicollinear form, which we trust less, differed from the projected form's by a median of 21%, and had the other sign for 6."}, "notes": ["The anisotropy field is 2K/M, the magnetic hardness is √(K/μ₀M²), and the bound on the energy product is for a coercivity as large as that field.", "The anisotropy is for 0 K, and includes the dipolar energy. We haven't tested the orbital moments against measurements.", "An element's sites are numbered as they come in the structure.", "The remaining notes are on the crystal's structure and ground state.", "r²SCAN puts the magnetic metals Cr, Fe and Co too low in energy beside many of their compounds, so one that has been made can seem unstable, most of all where that element is among its competing phases.", "r²SCAN can give a metal moments that are too large, or that the real one lacks, and can choose the wrong order."], "caution": "The crystal's structure or ground state is in some doubt; see the notes after the results.", "structure": {"cell": {"a": 5.849, "b": 8.357, "c": 4.177}, "sites": [["Fe", "4e", 0.25, 0.25, 0], ["Fe", "4h", 0.2436, 0, 0.5], ["Fe", "4j", 0, 0.2515, 0.5], ["Rh", "2a", 0, 0, 0], ["Pd", "2b", 0.5, 0, 0]], "relaxed_in": "r²SCAN", "starting_structure": "a calculated one from the Alexandria database"}, "values": {"anisotropy_constant_MJ_per_m3": 0.68, "anisotropy_energy_meV_per_magnetic_atom": 0.072, "easy_axis": "a", "hard_axis": "c", "direction_is_clear_of_the_k_point_error": true, "anisotropy_field_T": 0.78, "magnetic_hardness_parameter": 0.42, "bound_on_the_energy_product_kJ_per_m3": 873, "spin_magnetisation_T": 2.19, "orbital_moments_μB": {"spins along a": {"Fe1": 0.062, "Fe2": 0.062, "Fe3": 0.048, "Rh": 0.062, "Pd": 0.053}, "spins along b": {"Fe1": 0.064, "Fe2": 0.054, "Fe3": 0.051, "Rh": 0.06, "Pd": 0.05}}}, "ground_state": {"method": "r²SCAN", "program": "dft", "energy_above_hull_meV_per_atom": 47, "magnetic_order": "ferromagnetic"}, "notes_on_the_results": {"notes": ["Spin–orbit coupling is added to the collinear state by second variation. In r²SCAN the spin moments within atomic spheres are Fe1 3.17, Fe2 3.17, Fe3 2.84, Rh 1.03, Pd 0.56 μB. The magnetic atoms are taken to be those of Fe1, Fe2 and Fe3.", "The easiest direction is a. Spins along b cost 0.072 meV per magnetic atom more, and along c, the hardest, 0.091. The barrier between the first two is K = 0.68 MJ/m³, to within about 0.04 from the k-points and how they are summed.", "In meV per magnetic atom, the energy along b less that along a is made of +0.059 from spin–orbit coupling in second variation with smearing, +0.008 from removing the smearing and +0.005 from the dipolar fields between the atoms (without a sample's shape). Half the change in each element's spin–orbit energy is Fe +0.039, Rh +0.008, Pd +0.010. That splits what two elements cause together equally between them, and would add up to the first part if second order were exact.", "Orbital moments are means over a site's atoms, projected on orthogonalised (Löwdin) atomic orbitals, in second variation, and positive where parallel to the atom's spin.", "The dipolar part is summed over the spin density of the run without spin–orbit coupling. It leaves out each atom's field on itself, taking an atom to be all the points that lie nearest to it.", "In its projected form, r²SCAN sees the spin density only along the direction that is being tested, so a tilt of the spins away from that direction has no exchange field. Symmetry lets the spins cant when they lie along some of these directions. The projected form leaves out the energy of that canting, which can exceed the whole anisotropy, and reverse its sign.", "The finest k-mesh has 4,096 points. The directions' energies are summed on it by tetrahedra, which have no smearing but converge more slowly with the k-mesh. The density, the spin and orbital moments and the elements' shares have a Gaussian smearing of 0.1 eV. The PAW data and the cutoff, of 561 eV, are the defaults of the DFT code.", "The remaining notes are on the crystal's structure and ground state.", "The ground state leaves out spin–orbit coupling, which is strong on Rh, and can change or remove the moments, and with them the order and any gap."]}, "run_times": {"this_property": ["r²SCAN single point (8 atoms, 512 k-points, spin-polarised): 39 s on 4 vCPUs (Intel Xeon).", "NumPy and SciPy, dipolar sum over the spin density: 4 s on 4 vCPUs (Intel Xeon).", "r²SCAN single point with force-theorem magnetic anisotropy, continued from the converged state (8 atoms, 512 k-points, 4,096-point k-mesh for the non-self-consistent bands, spin-polarised): 6.6 min on 4 vCPUs (Intel Xeon).", "Together these used 29 vCPU-minutes."]}}